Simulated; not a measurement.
{"formula": "RbCuMoCl6", "space_group": "C2", "property": "relaxed structure and formation energy", "method": {"name": "r²SCAN+U+rVV10 (U = 2.7 eV on Mo)", "program": "dft", "known_error": "On oxides and halides with a U in our tests, it missed measured formation enthalpies by 0.03 eV per atom and volumes by 2% on average. Its competing phases and elements may have used any of our builds. Put on one zero, their energies agreed within 0.13 meV per atom in nine of ten, but about one magnetic run in fifty ended in another state."}, "notes": ["A learned potential took the relaxation's first steps, and DFT finished it. No distortion of lower symmetry was looked for, except any that an order of spins or orbitals brings, so the crystal may be unstable against one.", "The hull is built from a list of measured and predicted phases of these elements, in the same method. Most of those were relaxed by a learned potential and then loosely by DFT, which in a few left the potential's cell as it was.", "The energies of the metals with a U, and of O₂, F₂ and Cl₂, each have a shift that is fitted to measured formation enthalpies.", "A label such as Cl1 counts that element's sites, in the structure's order.", "The formation energy is relative to bcc Rb, fcc Cu, Mo's fitted energy and Cl₂'s fitted energy.", "Our list of phases has no other structure of this formula, so none was compared.", "r²SCAN binds monovalent Cu in halides too weakly against divalent Cu and the metal, by 0.3 to 0.5 eV for each Cu atom in our tests against measurement. So it makes the real CuCl, CuBr and CuI unstable, and halides with less Cu too stable.", "Its gap is called direct or indirect in the zone of the magnetic cell, which is twice as large as the crystal's primitive cell and folds its bands.", "r²SCAN+U+rVV10 can choose the wrong magnetic order, or give one to a crystal that really has none."], "caution": "Some of these results are doubtful; see the notes after them.", "structure": {"cell": {"a": 6.512, "b": 10.592, "c": 7.324, "beta": 93.1}, "sites": [["Rb", "2a", 0, 0, 0], ["Cu", "2b", 0, 0.311, 0.5], ["Mo", "2b", 0, 0.6484, 0.5], ["Cl", "4c", 0.1345, 0.4686, 0.6902], ["Cl", "4c", 0.1696, 0.7958, 0.714], ["Cl", "4c", 0.1815, 0.1583, 0.6683]], "relaxed_in": "r²SCAN+U+rVV10 (U = 2.7 eV on Mo)", "before_relaxation": {"source": "a calculated one from the Alexandria database", "space_group": "P312", "cell": {"a": 6.468, "c": 7.365}, "sites": [["Rb", "1a", 0, 0, 0], ["Cu", "1d", "1/3", "2/3", 0.5], ["Mo", "1f", "2/3", "1/3", 0.5], ["Cl", "6l", 0.3739, 0.0107, 0.3137]]}}, "values": {"formation_energy_eV_per_atom": -1.315, "energy_above_hull_meV_per_atom": 40, "band_gap_eV": 0.85, "gap_is_direct": true, "least_direct_gap_eV": 0.85, "density_g_per_cm3": 3.01, "volume_Å3_per_atom": 28.02, "magnetic_order": "antiferromagnetic", "kind_of_order_is_decided_in_this_method": true, "net_moment_μB_per_formula_unit": 0.0, "dimensions_of_bonding": 3, "is_polar": true, "nearest_neighbours_Å": {"Cu–Cl": 2.32, "Mo–Cl": 2.43, "Rb–Cl": 3.22}, "neighbours": {"Rb": "6 Cl (2 at 3.22, 2 at 3.23 and 2 at 3.25 Å)", "Cu": "6 Cl (4 at 2.32 and 2 at 2.73 Å) [CuCl₆ octahedron, uneven bonds, angles 83 to 96°]", "Mo": "6 Cl (2 at 2.43, 2 at 2.47 and 2 at 2.49 Å) [MoCl₆ octahedron, angles 80 to 100°]", "Cl1": "1 Cu at 2.32 Å, 1 Mo at 2.49 Å (Cu–Cl–Mo 96°) and 1 Rb at 3.22 Å", "Cl2": "1 Mo at 2.43 Å, 1 Cu at 2.73 Å (Mo–Cl–Cu 91°) and 1 Rb at 3.25 Å", "Cl3": "1 Cu at 2.32 Å, 1 Mo at 2.47 Å (Cu–Cl–Mo 100°) and 1 Rb at 3.23 Å"}, "shortest_distances_of_other_pairs_Å": {"Cu–Mo": 3.57}, "lowest_mixture_of_other_formulas": [{"formula": "Rb3Mo2Cl9", "space_group": "P6_3/mmc", "share_of_atoms": 0.518, "formation_energy_eV_per_atom": -1.771, "structure_is_from": "the Materials Project"}, {"formula": "CuCl2", "space_group": "C2/m", "share_of_atoms": 0.333, "formation_energy_eV_per_atom": -0.73, "structure_is_from": "the Materials Project"}, {"formula": "MoCl3", "space_group": "C2/m", "share_of_atoms": 0.148, "formation_energy_eV_per_atom": -1.308, "structure_is_from": "the Materials Project"}], "energy_above_that_mixture_meV_per_atom": 40}, "notes_on_the_results": {"notes": ["The crystal's relaxation began in space group P312 with 9 atoms in the primitive cell, and didn't keep that symmetry.", "Through its 6 Cl, Cu shares edges with 3 Mo. Through its 6 Cl, Mo shares edges with 3 Cu. That count leaves out Rb.", "Occupations of the d shells' natural orbitals, out of 1 for each spin, with U = 2.7 eV on Mo: Mo, majority 0.99, 0.98, 0.97, 0.35 × 2 and minority 0.29, 0.28, 0.11, 0.09 × 2.", "The gap in r²SCAN+U+rVV10 may be too narrow, but a U on Mo or W can also open a gap in a crystal that is really a metal."]}, "run_times": {"relaxation_and_ground_state": ["The learned potential PET-MAD, first guess at the structure, which DFT may not use (9 atoms): 6 s on 4 vCPUs (AMD EPYC).", "r²SCAN+U+rVV10 single point, 6 runs (9 atoms, 4×4×4 k-mesh, spin-polarised): 54 s to 2.2 min each on 4 vCPUs (Intel Xeon), summing to 8.4 min.", "r²SCAN+U+rVV10 search for the lowest filling of the orbitals (9 atoms, 12 k-points, spin-polarised, light settings): 42 s on 4 vCPUs (Intel Xeon).", "r²SCAN+U+rVV10 relaxation (9 atoms, 180 k-points, spin-polarised, 5 steps): 4.1 min on 16 vCPUs (Intel Xeon).", "r²SCAN+U+rVV10 single point, 7 runs (9 atoms, light settings): from 14 s (150 k-points) to 30 s (150 k-points, spin-polarised) on 4 vCPUs (Intel Xeon), summing to 2.7 min.", "r²SCAN+U+rVV10 single point, 18 runs (spin-polarised): from 10 s (9 atoms, 192 k-points, light settings) to 1.7 min (18 atoms, 84 k-points) on 16 vCPUs, summing to 8.4 min.", "r²SCAN+U+rVV10 relaxation, 5 runs (spin-polarised): from 23 s (18 atoms, 36 k-points, 7 steps) to 1.9 min (36 atoms, 18 k-points, 10 steps) on 16 vCPUs, summing to 4.2 min.", "r²SCAN+U+rVV10 single point with band energies, 2 runs (18 atoms, 84 k-points, spin-polarised): 50 s (bands at 21 k-points) and 1.7 min (bands at 101 k-points) on 16 vCPUs (Intel Xeon).", "Together these used 5.9 vCPU-hours."]}}